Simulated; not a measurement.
{"formula": "CoMnAlO4", "space_group": "P4_122", "property": "refractive index and optical absorption", "method": {"name": "r²SCAN+U by independent particles, moved to HSE06's gap, without excitons, local fields, phonons or spin–orbit coupling", "program": "dft", "known_error": "In our test on pyrite, in which so large a shift was set by d levels, this method put the edge of absorption over 1 eV too high."}, "notes": ["In a magnet one shift for all transitions is crude, and those within an ion's own shell, which colour many such crystals, are missing. Its magnetic order, with its orbitals, has less symmetry than the given structure, and so adds to any difference between polarisations. Domains, or warmth, would average that part out.", "The onsets share the error of HSE06's gap. In our tests on 44 magnetic insulators of 3d metals, HSE06 missed the measured gap, mostly an edge of absorption, by 0.7 eV on average, and was usually too wide.", "The remaining notes are on the crystal's structure and ground state.", "In our tests on oxides, the gap in r²SCAN with a U missed measured ones by 0.5 eV on average, and was about as often too wide as too narrow.", "r²SCAN+U can choose the wrong magnetic order, or give one to a crystal that really has none."], "caution": "Some of these results are doubtful; see the notes after them.", "structure": {"cell": {"a": 5.792, "c": 8.208}, "sites": [["Co", "4a", 0, 0.2539, 0], ["Mn", "4c", 0.2453, 0.2453, 0.375], ["Al", "4b", 0.5, 0.2532, 0], ["O", "8d", 0.0365, 0.2535, 0.7654], ["O", "8d", 0.254, 0.4727, 0.9829]], "relaxed_in": "r²SCAN+U (U = 2.3 eV on Co and 1.7 eV on Mn)", "starting_structure": "a calculated one from the Open Quantum Materials Database"}, "values": {"refractive_index_at_long_wavelengths": 2.11, "electronic_permittivity": 4.44, "refractive_index_at_589_nm": 2.2, "refractive_index_at_589_nm_by_polarisation": {"across c": 2.21, "along c": 2.2}, "birefringence_at_long_wavelengths": 0.005, "birefringence_at_589_nm": 0.011, "abbe_number": 13, "onset_of_direct_absorption_at_1_per_μm_eV": 3.39, "onset_above_band_gap_eV": 0.2, "onset_of_direct_absorption_at_10_per_μm_eV": 3.53, "direct_absorption_at_589_nm_per_μm": 0, "efficiency_of_an_ideal_solar_cell_0.5_μm_thick_by_direct_absorption_percent": 1.8}, "ground_state": {"method": "r²SCAN+U", "program": "dft", "energy_above_hull_meV_per_atom": 68, "magnetic_order": "antiferromagnetic"}, "notes_on_the_results": {"notes": ["The shift to HSE06's gap, of 1.10 eV, is probably set by d or f levels. It would then be false for the other transitions, and this spectrum far from the real one.", "Every transition is moved up by 1.10 eV, which makes the least direct gap 3.28 eV, as in HSE06. The band gap in HSE06 is 3.19 eV, and without phonons nothing is absorbed between the two.", "The transition across r²SCAN+U's least direct gap is forbidden or nearly so: its Kane energy 2|p|²/m is under 0.01 eV. The first transition at that point whose mean Kane energy is 1 eV or more lies 2.29 eV higher.", "The polarisations' onsets lie close together: their spread, from where one reaches 1 per μm to where all do, is 0.07 eV.", "Up to 10 eV, the mean ε₂, smoothed by 0.1 eV, has peaks of 4.4 at 4.0 eV, 3.1 at 5.1 eV, 5.5 at 6.4 eV and 3.1 at 8.2 eV.", "Sunlight (AM1.5G) offers 1.1 mA/cm² above the band gap of 3.19 eV, of which a film 500 nm thick on a mirror, with no reflection at its front, absorbs 0.7 by direct transitions. With only the radiative loss of a perfect absorber with that gap, a film's efficiency would be 1.8%.", "The order of its spins splits polarisations that the given structure makes alike, so the spread of the onsets is unsure, and the birefringence may owe something to that order.", "If this gap lies between the filled and the empty d levels of Co, HSE06 may overstate it, since in pyrite it sets such levels over 1 eV farther apart than GW does (Zhang and Jiang, 2021, Front. Chem. 9, 747972). The onsets would then be too high, and the index too low."]}, "run_times": {"this_property": ["HSE06 single point with band energies (56 atoms, 18 k-points, bands at 7 k-points, spin-polarised): 3.7 min on 32 vCPUs (Intel Xeon).", "r²SCAN+U single point with independent-particle optics (56 atoms, 96 k-points, 450 bands, k·p interpolation between the k-points, spin-polarised): 15 min on 16 vCPUs (AMD EPYC).", "r²SCAN+U single point with independent-particle optics, with its SCF unconverged (56 atoms, 96 k-points, 1 k-point for the optics, 153 empty bands, spin-polarised): 33 min on 16 vCPUs (AMD EPYC).", "r²SCAN+U single point with independent-particle optics (56 atoms, 96 k-points, 1 k-point for the optics, 153 empty bands, spin-polarised): 50 min on 16 vCPUs (AMD EPYC).", "Together these used 28 vCPU-hours."]}}